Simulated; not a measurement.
{"formula": "AlVO3", "space_group": "P-1", "property": "lattice thermal conductivity", "of": {"temperature_K": 300}, "method": {"name": "the phonons' Boltzmann equation with three-phonon, four-phonon and isotope scattering but none by spins, and wave-like tunnelling between branches, on forces from r²SCAN+U", "program": "The DFT code, phono3py 4.13 and FourPhonon 1.3, with our own scripts for the force constants", "known_error": "Our test against measurement left out runs that failed such a check."}, "notes": ["The crystal is taken as perfectly ordered, and any mixing of its elements on one kind of site, as in a solid solution, would usually lower the conductivity, and greatly if their masses differ widely.", "The forces are those of the antiferromagnetic state that was calculated, at 0 K. Heat that the spins carry is left out, and so is their scattering of phonons. That scattering would lower the lattice's part, above all where the spins are disordered. In our test at 300 K, MnF₂, MnO and MnTe, and NiO and Fe₂O₃ with a U, came out at 0.7 to 1.4 times their measured conductivities, but Cr₂O₃ at 3.4 times.", "An element's sites are numbered in the order in which the structure lists them.", "Wavevectors q are in the reciprocal axes of the conventional cell.", "The remaining notes are on the crystal's structure and ground state.", "The crystal's structure is within 0.1 Å of space group R-3.", "In our tests on oxides, the gap in r²SCAN with a U missed measured ones by 0.5 eV on average, and was about as often too wide as too narrow.", "r²SCAN+U can choose the wrong magnetic order, or give one to a crystal that really has none.", "With a U, an order of the d orbitals can distort a crystal far more than it really does."], "caution": "Some of these results are doubtful; see the notes after them.", "structure": {"cell": {"a": 4.886, "b": 4.891, "c": 5.285, "alpha": 90.08, "beta": 116.94, "gamma": 119.83}, "sites": [["Al", "2i", 0.1996, 0.3505, 0.05], ["V", "2i", 0.2041, 0.8486, 0.5552], ["O", "2i", 0.0057, 0.0579, 0.2398], ["O", "2i", 0.2865, 0.7311, 0.236], ["O", "2i", 0.3254, 0.5558, 0.7629]], "relaxed_in": "r²SCAN+U (U = 1 eV on V)", "starting_structure": "a calculated one from the Materials Project"}, "values": {"conductivity_W_per_m_K": null}, "ground_state": {"method": "r²SCAN+U", "program": "dft", "energy_above_hull_meV_per_atom": 24, "magnetic_order": "antiferromagnetic", "kind_of_order_is_decided_in_this_method": false}, "notes_on_the_results": {"notes": ["The conductivity isn't settled, since the fitted force constants miss the cubic forces by 27.4%, where the limit is 25%. That is a failure of the fit, which in a magnet or a metal can come of the electrons changing their state as the atoms move.", "The solution itself came to 20.2 W/(m K), as a mean over directions. That and the figures below may be far off, and count as no values. The force constants were fitted to the forces in 70 randomly displaced supercells, with Born charges found by perturbation theory with PBEsol+U, on the crystal as relaxed in that, with a U of 2.4 eV on V.", "By direction, the solution came to 19.4 W/(m K) along a, 19.8 along b and 21.1 along c.", "The heat capacity is 3.09 MJ/(m³ K). In displacements as large as classical thermal motion's, the cubic forces are 13% of the harmonic ones. The strongest bonds set that figure, which says little of a loosely held atom. Over all the modes, most of which carry little heat, the phonons' widths are on average 1.0% of their frequencies. Four-phonon collisions make 3% of the scattering of those that carry the heat.", "Half of the heat is carried by phonons below 118 cm⁻¹, and nine tenths below 307, in a spectrum that reaches 786. Half is carried by free paths of over 49 nm, in modes that hold 1.1% of the heat capacity. Half is carried by phonons that are faster than 4.9 km/s, and half by those that live longer than 8.6 ps. These medians follow whichever modes still carry the heat, so more scattering can raise them.", "By frequency, in steps of 50 cm⁻¹ from zero, the shares of the heat are 12, 30, 23, 15, 5, 5, 3, 2 and 2%, with 3% above 450. By branch, counted from the lowest at each wavevector, the first 6 carry 23, 34, 25, 2, 2 and 2%, and the other 24 together 12%.", "These are the 8 modes with the largest shares of the heat on this mesh of 1,089 wavevectors, each with its number of equivalent wavevectors, its frequency, speed and lifetime, and their joint share: branch 3 at q = (0, 0, 1/9), ×2, 78 cm⁻¹, 9.4 km/s, 43 ps, 2.9%; branch 3 at q = (0, 1/11, 0), ×2, 69 cm⁻¹, 9.1 km/s, 34 ps, 2.0%; branch 3 at q = (1/11, −1/11, 0), ×2, 72 cm⁻¹, 9.5 km/s, 31 ps, 2.0%; branch 2 at q = (1/11, 0, 0), ×2, 45 cm⁻¹, 5.2 km/s, 98 ps, 1.9%; branch 2 at q = (0, 1/11, −1/9), ×2, 50 cm⁻¹, 5.4 km/s, 86 ps, 1.8%; branch 3 at q = (1/11, 0, −1/9), ×2, 75 cm⁻¹, 9.2 km/s, 27 ps, 1.7%; branch 2 at q = (−1/11, 1/11, 1/9), ×2, 51 cm⁻¹, 5.3 km/s, 82 ps, 1.6%; branch 2 at q = (1/11, 0, −1/9), ×2, 44 cm⁻¹, 5.3 km/s, 60 ps, 1.3%. The modes nearest Γ also stand for the longer waves that the mesh misses, so their shares, and those of the lowest frequencies, depend on the mesh.", "It would be 3% higher without four-phonon scattering, the same with one isotope of each element, and the same by relaxation times. Tunnelling between modes gives 2% of it, or 0.46 W/(m K), which is left out of the shares of the heat above. Our own correction for the longest sound waves, which phono3py's mesh samples poorly, gives 13% of the conductivity. In grains of 100 nm, whose walls scatter every phonon, it is 12.3 W/(m K), or 61% as much. Of the heat in those grains, tunnelling aside, half is carried below 157 cm⁻¹ and nine tenths below 380, and the lowest three branches carry 71%. With the bulk crystal's tunnelling, the conductivity within such a grain is 11.9 W/(m K) along a, 12.1 along b and 12.6 along c. Tunnelling isn't calculated again for the mean values without four-phonon scattering, with one isotope of each element and in grains, but is held at 0.46 W/(m K).", "By the fitted force constants, the lowest optical mode at Γ is 244 cm⁻¹, with 85% of its kinetic energy on V and 13% on Al; and the lowest mode of the waves that double the cell, at q = (1/2, 1/2, 0), is 164 cm⁻¹, with 46% of its kinetic energy on V, 36% on O (20% on O1 and 14% on O3) and 19% on Al.", "A separate calculation of its harmonic spectrum, by frozen waves, found no imaginary mode at its own wavevectors.", "The remaining notes are on the crystal's structure and ground state.", "The crystal's relaxation began in space group R-3 with 10 atoms in the primitive cell, and didn't keep that symmetry.", "Learned potentials relaxed some other structures of this formula and put them higher, and DFT didn't calculate them, so one may still be lower.", "The magnetic order is undecided, since the states that were compared may fill their orbitals differently."]}, "run_times": {"this_property": ["Drawing of randomly displaced supercells: 2 s on 4 vCPUs (AMD EPYC).", "r²SCAN+U single point, 74 runs (spin-polarised): from 34 s (60 atoms, 12 k-points) to 3.0 min (100 atoms, 18 k-points) on 16 vCPUs (AMD EPYC), summing to 87 min.", "PBEsol+U single point, 4 runs (20 atoms, spin-polarised): from 7 s (32 k-points, light settings) to 13 s (60 k-points) on 4 vCPUs (AMD EPYC), summing to 41 s.", "PBEsol+U single point (20 atoms, 200 k-points, spin-polarised): 16 s on 16 vCPUs (AMD EPYC).", "PBEsol+U search for the lowest filling of the orbitals, 2 runs (20 atoms, 18 k-points, spin-polarised, light settings): 5 to 36 s each on 4 vCPUs (AMD EPYC).", "PBEsol+U relaxation (20 atoms, 60 k-points, spin-polarised, 8 steps): 15 s on 16 vCPUs (AMD EPYC).", "PBEsol+U single point with band energies, 3 runs (20 atoms, 200 k-points, spin-polarised): from 13 s (bands at 15 k-points) to 27 s (bands at 191 k-points) on 16 vCPUs (AMD EPYC), summing to 55 s.", "PBEsol+U DFPT permittivity and Born charges with their ground state (20 atoms, 140 k-points, 192-point k-mesh for the field's response in a reduced basis, spin-polarised): 5.6 min on 16 vCPUs (AMD EPYC).", "phono3py and FourPhonon, phonon Boltzmann transport with three-phonon scattering and randomly sampled four-phonon processes, after a fit of force constants to given forces (10 atoms, 1,089 three-phonon q-points): 18 min on 16 vCPUs (AMD EPYC).", "Together these used 30 vCPU-hours."]}}